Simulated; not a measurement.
{"case": "Al in place of Ge or Si at the interface of Ge on Si₀.₂₅Ge₀.₇₅(001)", "method": "The results below are calculated by density functional theory, and not measured. Each follows the name of its functional. The learned potential PET-MAD relaxed 233 starting structures. From its lowest and displacements of the best, r²SCAN in our DFT code (PAW, 500 eV, Gaussian smearing of 0.1 eV) relaxed 23 to 0.02 eV/Å on a shifted 3×3 k-mesh, and gave the listed sites' values on 7×7. The cell keeps the clean superlattice's size. HSE06, also in our DFT code, ran on the whole cell at r²SCAN's structures. Its value is its difference from r²SCAN on 2×2, added to r²SCAN's. Taking that on 2×2 with another shift instead moves the energies and shifts that are given by up to 0.01 eV. For 4 of HSE06's sites our DFT code warned that a state with a gap or unpaired electrons might lie lower, which wasn't pursued. Band edges are the bulk crystal's in the same functional, placed in the cell by the potential at its atoms. For the lower density, only each region's lowest site, and any undistorted rival of a distorted one, were relaxed again by r²SCAN in a wider cell, with spin where they had it and values on 4×4. The meshes leave a change of under about 0.03 eV between the densities unresolved. A site has spin only where a moment is given. Nothing has spin–orbit coupling.", "check_against_measurements": "Eight partition energies, of B, P and As between Si or Ge and SiGe and of Be and Zn at junctions on GaAs and InP, were compared with values worked out from measured concentrations, after scaling to the measured alloy where that differed. r²SCAN had the preferred side right in all eight and missed them by 0.05 eV (root mean square), and HSE06 by 0.07 eV, against 0.12 eV for guessing no preference. Arsenic was tested only against Ge, and the values on Si are means over two ordered alloys, of which that with 25% Ge gave P no preference. No measurement tested the segregation energies to the interface itself, the shifts, the offsets, any interstitial, any other dopant or host, or any other sort of junction.", "numerical_checks": "In 13 cases at such junctions, r²SCAN single points in VASP came within 0.02 eV of our DFT code's for one segregation energy each and any shift, and a finer k-mesh moved those by up to 0.02 eV. A longer search found no lower site for that energy. In eight more, with Li, Na, Cu, Br, Tl, Pb, Sc and Cd, r²SCAN in VASP came within 0.03 eV.", "limits": "This is one ordered interface at 0 K, with one dopant atom in each cell. It has no steps, dislocations, vacancies, clusters or second phases, which can dominate a real sample, and nothing tests whether so much of the dopant would dissolve.", "interface": "Calculated figures here are r²SCAN's, unless another method is named. The cell is a coherent (001) superlattice of 28 Å of Si₀.₂₅Ge₀.₇₅ and 29 Å of Ge, in the diamond structure, at r²SCAN's lattice constant of Si₀.₂₅Ge₀.₇₅ (a = 5.610 Å). The Ge is compressed by 1.2% in the plane. The Si₀.₂₅Ge₀.₇₅ is an ordered stand-in for the random alloy, in which every atom has one Si and three Ge neighbours. Its planes come in pairs, alternately of pure Ge and half Si, and it ends at both faces in one plane of pure Ge. The atoms and the period were relaxed in r²SCAN from the ideal lattice's sites. No intermixed or stepped interface was tried, and there are no dislocations.", "definitions": "The segregation energy is that of the cell with Al on the lowest site found at the interface, less that with it on the lowest found in one side's interior, both in place of Ge or Si. It is negative where the dopant prefers the interface, which reaches from about 3.7 Å under the boundary to 2.9 Å over it. The boundary is the height at which Si₀.₂₅Ge₀.₇₅, below, meets Ge. The energies in sites count from that lowest site at the interface. Every cell is neutral and has one dopant, so in an interior too the dopants form a sheet. Its carriers can pass to the other side, 1 to 2 nm away, so that reference isn't a bulk crystal's at a set Fermi level. The shift is the rise that the dopant gives to the bands of Ge against those of Si₀.₂₅Ge₀.₇₅, from the electrostatic potential at each side's deep atoms, followed along its slope to the boundary. Only one of the cell's two interfaces is doped. An offset is the edge of Ge less that of Si₀.₂₅Ge₀.₇₅. Al was also tried as an interstitial, with DFT only where the potential put that near the lowest. Sites that replace different atoms are compared at the chemical potentials that the crystals SiGe₃ and Ge set.", "warnings": ["The alloy is one ordered arrangement. In r²SCAN two such alloys on Si departed from a steady trend with Ge by about 0.1 eV in the conduction offset and 0.06 eV in donors' energies, so smaller values needn't have a random alloy's sign."], "dopant_density_in_1e14_per_cm2": 1.59, "segregation_energy_eV": {"from the interior of Si₀.₂₅Ge₀.₇₅": {"r2SCAN": -0.13, "HSE06": -0.12}, "from the interior of Ge": {"r2SCAN": 0.03, "HSE06": 0.03}}, "band_offset_shift_eV": {"r2SCAN": null, "HSE06": null}, "lowest_site_at_the_interface": {"relaxed_in": "r2SCAN", "place": "the second atomic layer of Ge", "sort": "in place of Ge", "height_over_the_boundary_A": 2.1, "neighbours": "4 Ge at 2.43 to 2.44 Å", "replaces_atom": 85}, "partition_energy_eV": {"inside Ge less inside Si₀.₂₅Ge₀.₇₅": {"r2SCAN": -0.16, "HSE06": -0.15}}, "band_offsets_eV": {"r2SCAN": {"clean": {"valence": 0.2, "conduction": 0.07}}, "HSE06": {"clean": {"valence": 0.21, "conduction": 0.06}}}, "at_a_lower_density_in_r2SCAN": {"dopant_density_in_1e14_per_cm2": 0.79, "segregation_energy_eV": {"from the interior of Si₀.₂₅Ge₀.₇₅": -0.13, "from the interior of Ge": 0.03}, "band_offset_shift_eV": null, "neighbours_at_the_interface": "4 Ge at 2.44 to 2.45 Å"}, "sites": [{"relaxed_in": "r2SCAN", "place": "the interior of Si₀.₂₅Ge₀.₇₅", "sort": "in place of Ge", "height_over_the_boundary_A": -16.1, "neighbours": "1 Si at 2.42 Å and 3 Ge at 2.44 Å", "replaces_atom": 33, "counts_as_the_interface": false, "energy_eV": {"r2SCAN": 0.14}}, {"relaxed_in": "r2SCAN", "place": "the interior of Si₀.₂₅Ge₀.₇₅", "sort": "in place of Si", "height_over_the_boundary_A": -14.7, "neighbours": "1 Si at 2.42 Å and 3 Ge at 2.44 Å", "replaces_atom": 37, "counts_as_the_interface": false, "energy_eV": {"r2SCAN": 0.13, "HSE06": 0.12}}, {"relaxed_in": "r2SCAN", "place": "the sixth atomic layer of Si₀.₂₅Ge₀.₇₅", "sort": "in place of Si", "height_over_the_boundary_A": -7.7, "neighbours": "1 Si at 2.42 Å and 3 Ge at 2.44 Å", "replaces_atom": 57, "counts_as_the_interface": false, "energy_eV": {"r2SCAN": 0.13}}, {"relaxed_in": "r2SCAN", "place": "the third atomic layer of Si₀.₂₅Ge₀.₇₅", "sort": "in place of Ge", "height_over_the_boundary_A": -3.5, "neighbours": "1 Si at 2.42 Å and 3 Ge at 2.44 Å", "replaces_atom": 71, "counts_as_the_interface": true, "energy_eV": {"r2SCAN": 0.12}, "band_offset_shift_eV": {"r2SCAN": null}}, {"relaxed_in": "r2SCAN", "place": "the second atomic layer of Si₀.₂₅Ge₀.₇₅", "sort": "in place of Ge", "height_over_the_boundary_A": -2.1, "neighbours": "1 Si at 2.42 Å and 3 Ge at 2.44 Å", "replaces_atom": 75, "counts_as_the_interface": true, "energy_eV": {"r2SCAN": 0.11}, "band_offset_shift_eV": {"r2SCAN": null}}, {"relaxed_in": "r2SCAN", "place": "the first atomic layer of Si₀.₂₅Ge₀.₇₅", "sort": "in place of Ge", "height_over_the_boundary_A": -0.7, "neighbours": "1 Si at 2.42 Å and 3 Ge at 2.44 Å", "replaces_atom": 77, "counts_as_the_interface": true, "energy_eV": {"r2SCAN": 0.09}, "band_offset_shift_eV": {"r2SCAN": null}}, {"relaxed_in": "r2SCAN", "place": "the first atomic layer of Ge", "sort": "in place of Ge", "height_over_the_boundary_A": 0.7, "neighbours": "4 Ge at 2.43 to 2.44 Å", "replaces_atom": 81, "counts_as_the_interface": true, "energy_eV": {"r2SCAN": 0.01, "HSE06": 0.01}, "band_offset_shift_eV": {"r2SCAN": null, "HSE06": null}}, {"relaxed_in": "r2SCAN", "place": "the second atomic layer of Ge", "sort": "in place of Ge", "height_over_the_boundary_A": 2.1, "neighbours": "4 Ge at 2.43 to 2.44 Å", "replaces_atom": 85, "counts_as_the_interface": true, "energy_eV": {"r2SCAN": 0.0, "HSE06": 0.0}, "band_offset_shift_eV": {"r2SCAN": null, "HSE06": null}}, {"relaxed_in": "r2SCAN", "place": "the interior of Ge", "sort": "in place of Ge", "height_over_the_boundary_A": 13.6, "neighbours": "4 Ge at 2.43 Å", "replaces_atom": 117, "counts_as_the_interface": false, "energy_eV": {"r2SCAN": -0.03, "HSE06": -0.03}}], "change_in_an_electrons_potential_energy": {"about": "In r²SCAN, with the dopant on that lowest site: the median over the other atoms in slices of 4 Å, against the deep atoms of Si₀.₂₅Ge₀.₇₅.", "height_over_the_boundary_A": [-26, -22, -18, -14, -11, -6, -2, 2, 6, 10, 14, 18, 22, 26], "eV": [-0.06, -0.05, -0.03, 0.0, 0.03, 0.09, 0.19, 0.26, 0.12, 0.01, -0.04, -0.07, -0.08, -0.08]}, "why_null": ["For r²SCAN's shift, HSE06's shift, the lower density's shift and a shift in sites: the doped cell has a partly filled band or bent bands, so that the shift depends on where it's read."], "structures": {"about": "Cartesian positions in Å, both relaxed in r²SCAN. The doped one has the lowest site at the interface, and began from PET-MAD's relaxed structure. Atoms count from 1.", "cell": [[7.9337, 0.0, 0.0], [0.0, 7.9337, 0.0], [0.0, 0.0, 56.6369]], "boundary_z": 28.04, "clean": ["Ge 3.970 2.015 0.713", "Ge 0.004 5.982 0.713", "Ge 3.971 5.920 0.713", "Ge 0.004 1.953 0.713", "Si 0.030 0.001 2.122", "Si 3.997 3.967 2.122", "Ge 3.938 0.001 2.108", "Ge -0.028 3.967 2.108", "Si 1.968 0.000 3.495", "Si 5.935 3.967 3.495", "Ge 5.970 0.001 3.479", "Ge 2.004 3.967 3.479", "Ge 1.986 1.965 4.889", "Ge 5.952 5.932 4.889", "Ge 1.985 5.969 4.889", "Ge 5.952 2.003 4.889", "Ge 3.969 2.007 6.322", "Ge 0.002 5.974 6.322", "Ge 3.969 5.927 6.322", "Ge 0.002 1.960 6.322", "Si 0.023 0.000 7.724", "Si 3.990 3.967 7.724", "Ge 3.944 0.000 7.723", "Ge -0.023 3.967 7.723", "Si 1.964 0.000 9.097", "Si 5.931 3.967 9.097", "Ge 5.973 0.000 9.094", "Ge 2.006 3.967 9.094", "Ge 1.984 1.962 10.497", "Ge 5.951 5.929 10.497", "Ge 1.984 5.972 10.497", "Ge 5.950 2.005 10.497", "Ge 3.967 2.005 11.931", "Ge 0.001 5.972 11.931", "Ge 3.967 5.928 11.930", "Ge 0.000 1.961 11.930", "Si 0.020 0.000 13.332", "Si 3.988 3.967 13.331", "Ge 3.945 0.000 13.333", "Ge -0.022 3.967 13.333", "Si 1.962 0.000 14.704", "Si 5.929 3.967 14.705", "Ge 5.972 -0.001 14.704", "Ge 2.006 3.966 14.704", "Ge 1.983 1.961 16.106", "Ge 5.949 5.928 16.106", "Ge 1.982 5.972 16.105", "Ge 5.949 2.005 16.106", "Ge 3.966 2.004 17.539", "Ge -0.001 5.971 17.539", "Ge 3.966 5.928 17.539", "Ge -0.001 1.961 17.539", "Si 0.019 0.000 18.939", "Si 3.986 3.966 18.939", "Ge 3.944 -0.001 18.942", "Ge -0.023 3.966 18.942", "Si 1.960 -0.001 20.312", "Si 5.927 3.966 20.312", "Ge 5.972 -0.001 20.313", "Ge 2.005 3.966 20.313", "Ge 1.981 1.960 21.714", "Ge 5.948 5.926 21.714", "Ge 1.981 5.973 21.714", "Ge 5.948 2.006 21.714", "Ge 3.964 2.002 23.147", "Ge -0.003 5.969 23.147", "Ge 3.964 5.931 23.147", "Ge -0.003 1.964 23.147", "Si 0.015 0.000 24.541", "Si 3.982 3.966 24.541", "Ge 3.946 -0.001 24.557", "Ge -0.021 3.966 24.557", "Si 1.952 -0.001 25.914", "Si 5.919 3.966 25.914", "Ge 5.978 -0.001 25.928", "Ge 2.011 3.966 25.929", "Ge 1.978 1.952 27.324", "Ge 5.945 5.919 27.324", "Ge 1.978 5.980 27.323", "Ge 5.945 2.013 27.323", "Ge 3.962 1.975 28.755", "Ge -0.005 5.942 28.755", "Ge 3.962 5.959 28.755", "Ge -0.005 1.992 28.755", "Ge -0.013 0.000 30.176", "Ge 3.954 3.967 30.176", "Ge 3.972 0.000 30.192", "Ge 0.005 3.967 30.192", "Ge 1.976 0.000 31.605", "Ge 5.943 3.967 31.606", "Ge 5.951 0.000 31.622", "Ge 1.984 3.967 31.621", "Ge 1.980 1.980 33.043", "Ge 5.947 5.946 33.044", "Ge 1.980 5.954 33.043", "Ge 5.947 1.987 33.043", "Ge 3.964 1.982 34.473", "Ge -0.003 5.949 34.473", "Ge 3.964 5.952 34.473", "Ge -0.003 1.985 34.473", "Ge -0.004 0.001 35.902", "Ge 3.963 3.967 35.901", "Ge 3.966 0.000 35.904", "Ge -0.001 3.967 35.904", "Ge 1.981 0.000 37.332", "Ge 5.948 3.967 37.331", "Ge 5.949 0.000 37.334", "Ge 1.982 3.967 37.334", "Ge 1.982 1.983 38.762", "Ge 5.948 5.950 38.762", "Ge 1.981 5.951 38.762", "Ge 5.948 1.984 38.762", "Ge 3.965 1.984 40.192", "Ge -0.002 5.950 40.192", "Ge 3.965 5.951 40.192", "Ge -0.002 1.984 40.192", "Ge -0.001 0.000 41.621", "Ge 3.966 3.967 41.622", "Ge 3.966 0.000 41.622", "Ge -0.001 3.967 41.622", "Ge 1.983 0.001 43.051", "Ge 5.950 3.967 43.052", "Ge 5.950 0.001 43.051", "Ge 1.983 3.968 43.051", "Ge 1.983 1.985 44.481", "Ge 5.950 5.951 44.481", "Ge 1.983 5.951 44.481", "Ge 5.950 1.984 44.481", "Ge 3.966 1.984 45.911", "Ge 0.000 5.951 45.911", "Ge 3.966 5.950 45.911", "Ge 0.000 1.983 45.911", "Ge 0.001 0.000 47.342", "Ge 3.968 3.967 47.342", "Ge 3.966 0.001 47.340", "Ge 0.000 3.967 47.340", "Ge 1.985 0.001 48.772", "Ge 5.952 3.968 48.772", "Ge 5.949 0.001 48.769", "Ge 1.983 3.968 48.769", "Ge 1.984 1.986 50.200", "Ge 5.951 5.953 50.200", "Ge 1.985 5.950 50.200", "Ge 5.951 1.983 50.200", "Ge 3.968 1.988 51.630", "Ge 0.001 5.955 51.630", "Ge 3.968 5.947 51.630", "Ge 0.001 1.980 51.630", "Ge 0.006 0.001 53.068", "Ge 3.972 3.967 53.068", "Ge 3.965 0.000 53.051", "Ge -0.002 3.968 53.052", "Ge 1.995 0.001 54.497", "Ge 5.961 3.967 54.498", "Ge 5.944 0.001 54.481", "Ge 1.976 3.968 54.481", "Ge 1.987 1.993 55.918", "Ge 5.954 5.960 55.918", "Ge 1.987 5.942 55.918", "Ge 5.954 1.975 55.918"], "doped": ["Ge 3.986 2.020 0.706", "Ge 0.019 5.987 0.706", "Ge 3.986 5.926 0.706", "Ge 0.019 1.959 0.706", "Si 0.045 0.006 2.116", "Si 4.012 3.973 2.116", "Ge 3.954 0.006 2.102", "Ge -0.013 3.973 2.101", "Si 1.983 0.007 3.489", "Si 5.950 3.973 3.489", "Ge 5.986 0.007 3.473", "Ge 2.019 3.973 3.473", "Ge 2.000 1.971 4.883", "Ge 5.967 5.938 4.883", "Ge 2.000 5.976 4.883", "Ge 5.967 2.009 4.883", "Ge 3.983 2.014 6.316", "Ge 0.016 5.981 6.316", "Ge 3.983 5.934 6.316", "Ge 0.016 1.968 6.316", "Si 0.037 0.007 7.718", "Si 4.004 3.974 7.718", "Ge 3.959 0.007 7.717", "Ge -0.008 3.974 7.717", "Si 1.978 0.008 9.091", "Si 5.945 3.974 9.091", "Ge 5.987 0.007 9.088", "Ge 2.020 3.974 9.088", "Ge 1.998 1.969 10.491", "Ge 5.965 5.936 10.491", "Ge 1.998 5.979 10.491", "Ge 5.965 2.012 10.491", "Ge 3.981 2.013 11.924", "Ge 0.014 5.980 11.925", "Ge 3.981 5.937 11.924", "Ge 0.014 1.969 11.925", "Si 0.034 0.008 13.326", "Si 4.001 3.975 13.325", "Ge 3.959 0.008 13.327", "Ge -0.008 3.975 13.327", "Si 1.977 0.008 14.699", "Si 5.943 3.975 14.698", "Ge 5.986 0.008 14.699", "Ge 2.020 3.975 14.698", "Ge 1.997 1.969 16.100", "Ge 5.962 5.935 16.100", "Ge 1.997 5.980 16.100", "Ge 5.962 2.014 16.100", "Ge 3.980 2.012 17.535", "Ge 0.013 5.978 17.532", "Ge 3.979 5.935 17.535", "Ge 0.013 1.971 17.532", "Si 0.032 0.007 18.930", "Si 3.998 3.973 18.936", "Ge 3.958 0.007 18.938", "Ge -0.010 3.974 18.937", "Si 1.971 0.006 20.305", "Si 5.941 3.973 20.308", "Ge 5.988 0.006 20.306", "Ge 2.017 3.973 20.311", "Ge 1.990 1.964 21.709", "Ge 5.963 5.935 21.709", "Ge 1.992 5.982 21.709", "Ge 5.963 2.010 21.708", "Ge 3.977 2.001 23.134", "Ge 0.011 5.974 23.146", "Ge 3.977 5.941 23.136", "Ge 0.009 1.967 23.147", "Si 0.028 0.003 24.545", "Si 3.997 3.970 24.515", "Ge 3.959 0.004 24.554", "Ge -0.006 3.970 24.556", "Si 1.968 0.004 25.917", "Si 5.919 3.972 25.893", "Ge 5.988 0.004 25.932", "Ge 2.042 3.972 25.908", "Ge 1.983 1.970 27.314", "Ge 5.964 5.908 27.315", "Ge 1.984 5.971 27.316", "Ge 5.966 2.032 27.314", "Ge 3.976 1.967 28.747", "Ge 0.005 5.963 28.740", "Ge 3.976 5.974 28.750", "Ge 0.007 1.976 28.742", "Al 0.004 0.001 30.166", "Ge 3.970 3.969 30.162", "Ge 3.991 0.003 30.220", "Ge 0.019 3.969 30.130", "Ge 1.981 0.003 31.595", "Ge 5.971 3.971 31.584", "Ge 5.981 0.003 31.616", "Ge 1.985 3.971 31.598", "Ge 2.009 1.976 33.024", "Ge 5.946 5.954 33.028", "Ge 2.010 5.963 33.024", "Ge 5.947 1.985 33.027", "Ge 3.977 2.001 34.471", "Ge 0.012 5.948 34.445", "Ge 3.977 5.936 34.472", "Ge 0.012 1.991 34.444", "Ge 0.010 0.002 35.873", "Ge 3.977 3.968 35.909", "Ge 3.979 0.002 35.881", "Ge 0.014 3.969 35.882", "Ge 1.992 0.001 37.310", "Ge 5.969 3.967 37.322", "Ge 5.964 0.001 37.312", "Ge 1.989 3.968 37.326", "Ge 1.991 1.980 38.747", "Ge 5.964 5.954 38.746", "Ge 1.992 5.955 38.747", "Ge 5.964 1.981 38.747", "Ge 3.978 1.982 40.175", "Ge 0.011 5.953 40.180", "Ge 3.978 5.952 40.174", "Ge 0.011 1.980 40.181", "Ge 0.013 0.000 41.613", "Ge 3.979 3.967 41.604", "Ge 3.980 0.000 41.607", "Ge 0.012 3.967 41.607", "Ge 1.998 0.000 43.040", "Ge 5.962 3.967 43.037", "Ge 5.961 0.000 43.040", "Ge 1.996 3.967 43.036", "Ge 1.998 1.985 44.469", "Ge 5.964 5.950 44.469", "Ge 1.998 5.949 44.469", "Ge 5.964 1.984 44.469", "Ge 3.981 1.986 45.900", "Ge 0.014 5.952 45.899", "Ge 3.981 5.950 45.900", "Ge 0.014 1.984 45.899", "Ge 0.016 0.001 47.330", "Ge 3.983 3.968 47.332", "Ge 3.981 0.001 47.328", "Ge 0.015 3.968 47.328", "Ge 2.000 0.003 48.761", "Ge 5.968 3.969 48.762", "Ge 5.964 0.003 48.758", "Ge 1.997 3.969 48.759", "Ge 2.000 1.987 50.191", "Ge 5.967 5.955 50.191", "Ge 2.000 5.951 50.191", "Ge 5.967 1.984 50.191", "Ge 3.983 1.991 51.621", "Ge 0.016 5.958 51.621", "Ge 3.983 5.950 51.621", "Ge 0.016 1.983 51.621", "Ge 0.021 0.004 53.060", "Ge 3.988 3.971 53.060", "Ge 3.980 0.004 53.043", "Ge 0.013 3.971 53.043", "Ge 2.010 0.005 54.490", "Ge 5.977 3.972 54.490", "Ge 5.959 0.005 54.474", "Ge 1.992 3.972 54.473", "Ge 2.002 1.998 55.911", "Ge 5.969 5.964 55.911", "Ge 2.002 5.947 55.911", "Ge 5.969 1.980 55.911"]}, "run_times": ["r²SCAN relaxation in our DFT code, 24 runs (160 atoms): 164 to 810 s each on 16 vCPUs (AMD EPYC, Intel Xeon).", "search of the dopant's sites with the learned potential PET-MAD (160 atoms): 378 s on 16 vCPUs (AMD EPYC).", "r²SCAN single point in our DFT code, 12 runs (2 to 160 atoms): 6 to 102 s each on 16 vCPUs (AMD EPYC).", "r²SCAN single point in our DFT code, 19 runs (160 atoms): 159 to 312 s each on 32 vCPUs (AMD EPYC).", "HSE06 single point in our DFT code, 10 runs (160 atoms): 147 to 207 s each on 32 vCPUs (AMD EPYC).", "HSE06 single point in our DFT code, 2 runs (2 to 8 atoms): 11 to 18 s each on 16 vCPUs (AMD EPYC).", "r²SCAN relaxation in our DFT code, 4 runs (320 atoms): 189 to 435 s each on 32 vCPUs (AMD EPYC).", "r²SCAN single point in our DFT code, 4 runs (320 atoms): 261 to 436 s each on 60 vCPUs (AMD EPYC, Intel Xeon).", "r²SCAN band edges of a bulk crystal in our DFT code, 4 runs (2 to 8 atoms): 4 to 10 s each on 16 vCPUs (AMD EPYC).", "HSE06 band edges of a bulk crystal in our DFT code, 2 runs (2 to 8 atoms): 7 to 23 s each on 16 vCPUs (AMD EPYC)."]}